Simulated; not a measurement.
{"formula": "C13H10O4", "space_group": "P-1", "property": "spin–orbit splittings at the band edges", "method": {"name": "r²SCAN with spin–orbit coupling", "program": "dft", "known_error": "In our tests on 11 semiconductors with no atom heavier than tellurium, r²SCAN's split-off energies were typically 5% under the measured ones (in Carrier and Wei, arXiv:cond-mat/0403409), while its gaps are usually too narrow, and its spin splittings have had only one test against measurement (Sakano et al., arXiv:1205.3005)."}, "notes": ["The bands, and so the gap, were made self-consistent with spin–orbit coupling, with no atom moved.", "The crystal has an inversion, which with time reversal keeps every level twofold, so no band's spins are split.", "Coordinates of k are in the reciprocal axes of the conventional cell.", "The remaining notes are on the crystal's structure and ground state.", "In a crystal of molecules, the gap in r²SCAN+rVV10 was typically 35 to 45% narrower than by G₀W₀ in our tests."], "caution": "The crystal's structure or ground state is in some doubt; see the notes after the results.", "structure": {"cell": {"a": 6.589, "b": 9.049, "c": 9.726, "alpha": 83.15, "beta": 68.56, "gamma": 69.08}, "sites": [["C", "2i", -0.0665, 0.2749, 0.4987], ["C", "2i", -0.0317, 0.3748, 0.3791], ["C", "2i", 0.013, 0.5901, 0.1481], ["C", "2i", 0.0359, 0.7085, 0.0327], ["C", "2i", 0.0893, 0.0914, 0.1368], ["C", "2i", 0.131, 0.2075, 0.0282], ["C", "2i", 0.2049, 0.44, 0.7805], ["C", "2i", 0.1179, 0.1944, 0.5467], ["C", "2i", 0.1979, 0.5088, 0.192], ["C", "2i", 0.1819, 0.3979, 0.3077], ["C", "2i", 0.2745, 0.9952, 0.1973], ["C", "2i", 0.3339, 0.214, 0.4764], ["C", "2i", 0.3656, 0.3152, 0.3589], ["H", "2i", 0.2367, 0.735, 0.4457], ["H", "2i", 0.0954, 0.1159, 0.6404], ["H", "2i", 0.2204, 0.8207, 0.9084], ["H", "2i", 0.2061, 1.0077, 0.3175], ["H", "2i", 0.2929, 0.2289, -0.0086], ["H", "2i", 0.3599, 0.5314, 0.1396], ["H", "2i", 0.3232, 0.8704, 0.1714], ["H", "2i", 0.4281, 0.0302, 0.1536], ["H", "2i", 0.4709, 0.6649, 0.6939], ["H", "2i", 0.5244, 0.8501, 0.4843], ["O", "2i", 0.101, 0.934, 0.8172], ["O", "2i", 0.2137, 0.547, 0.6664], ["O", "2i", 0.2364, 0.7332, 0.9867], ["O", "2i", 0.382, 0.3817, 0.8081]], "relaxed_in": "r²SCAN+rVV10", "starting_structure": "a measured one from the Crystallography Open Database"}, "values": {"r²SCAN_gap_without_the_coupling_eV": 2.22, "r²SCAN_gap_with_the_coupling_eV": 2.22, "valence_top_at": "zone-boundary point k = (0, 0, 0.5)", "conduction_bottom_at": "zone-boundary point k = (0, 0.5, 0)", "valence_spin_splitting_meV": 0, "valence_spin_splitting_coefficient_α_eV_Å": 0, "conduction_spin_splitting_meV": 0, "conduction_spin_splitting_coefficient_α_eV_Å": 0}, "ground_state": {"method": "r²SCAN+rVV10", "program": "dft", "energy_above_hull_meV_per_atom": 221, "magnetic_order": "none"}, "notes_on_the_results": {"notes": ["Without the coupling, neither edge is a threefold level that lies clear of the other bands, so no split-off energy is given.", "The remaining notes are on the crystal's structure and ground state.", "The crystal's relaxation moved far from the starting structure.", "Its volume ends 7% smaller than in the measured structure from which it began. The calculation leaves out thermal and zero-point expansion."]}, "run_times": {"this_property": ["r²SCAN single point, 2 runs (54 atoms): 8 s (24 k-points) and 11 s (90 k-points) on 16 vCPUs (AMD EPYC).", "r²SCAN single point with band energies, 3 runs (54 atoms, 24 k-points): from 7 s (bands at 15 k-points) to 34 s (bands at 92 k-points) on 16 vCPUs, summing to 55 s.", "r²SCAN+SOC single point with band energies (54 atoms, 24 k-points, with a search for the band edges over many further k-points): 21 s on 16 vCPUs (AMD EPYC).", "Together these used 25 vCPU-minutes."]}}